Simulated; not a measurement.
{"formula": "Bi5CoFe4O15", "space_group": "P1", "property": "band gap and magnetic moments under pressure", "method": {"name": "r²SCAN+U (U = 2.3 eV on Co and 2.5 eV on Fe), from cells of slightly less and more volume with the shape and atoms relaxed, at 0 K", "program": "dft", "known_error": "In our tests of r²SCAN on nine mostly stiff crystals without moments, the gap's dE/d ln V was on average 1.0 eV from the measured one and its dE/dP 7 meV per GPa, though a soft crystal's error per GPa can be many times that, and those tests say nothing of a magnet's slopes."}, "notes": ["The slopes leave out spin–orbit coupling, which can change them.", "The remaining notes are on the crystal's structure and ground state.", "In our tests on oxides, the gap in r²SCAN with a U missed measured ones by 0.5 eV on average, and was about as often too wide as too narrow.", "With spin–orbit coupling a gap in r²SCAN+U is usually too narrow, so it needn't be nearer the real one than the gap without.", "r²SCAN+U can choose the wrong magnetic order, or give one to a crystal that really has none."], "caution": "Some of these results are doubtful; see the notes after them.", "structure": {"cell": {"a": 3.755, "b": 5.972, "c": 15.083, "alpha": 87.53, "beta": 88.56, "gamma": 88.5}, "sites": [["Bi", "1a", 0, 0, 0], ["Bi", "1a", -0.0006, 0.7978, 0.5982], ["Bi", "1a", -0.006, 0.4007, 0.7997], ["Bi", "1a", 0.0239, 0.1825, 0.404], ["Bi", "1a", -0.0008, 0.5988, 0.2014], ["Co", "1a", 0.5547, 0.7146, 0.423], ["Fe", "1a", 0.5499, 0.3222, 0.625], ["Fe", "1a", 0.5547, 0.1204, 0.2276], ["Fe", "1a", 0.553, 0.5205, 0.0267], ["Fe", "1a", 0.5512, 0.9208, 0.8259], ["O", "1a", 0.0485, 0.4031, 0.6536], ["O", "1a", 0.052, 0.1956, 0.257], ["O", "1a", 0.0517, 0.601, 0.0551], ["O", "1a", 0.0502, -0.0008, 0.8547], ["O", "1a", 0.0512, 0.8084, 0.4524], ["O", "1a", 0.5613, 0.3985, 0.1531], ["O", "1a", 0.5549, 0.6042, 0.5505], ["O", "1a", 0.5577, 0.2012, 0.7517], ["O", "1a", 0.5527, 0.0099, 0.3566], ["O", "1a", 0.5577, 0.8032, 0.9534], ["O", "1a", 0.5795, 0.4905, 0.3521], ["O", "1a", 0.5857, 0.2756, 0.9556], ["O", "1a", 0.5796, 0.077, 0.5547], ["O", "1a", 0.5842, 0.8708, 0.1591], ["O", "1a", 0.5801, 0.6726, 0.7565]], "relaxed_in": "r²SCAN+U (U = 2.3 eV on Co and 2.5 eV on Fe)", "starting_structure": "a calculated one from the Materials Project"}, "values": {"gap_slope_with_pressure_meV_per_GPa": null, "gap_slope_with_log_volume_eV": null, "least_direct_gap_slope_with_log_volume_eV": null, "log_moment_slope_with_log_volume": 0.09, "hydrostatic_bulk_modulus_GPa": 70.4}, "ground_state": {"method": "r²SCAN+U", "program": "dft", "energy_above_hull_meV_per_atom": 16, "band_gap_eV": 2.26, "band_gap_with_spin_orbit_eV": 2.11, "magnetic_order": "antiferromagnetic"}, "notes_on_the_results": {"notes": ["With 2% less and more volume (steps of 0.02 in ln V), and the shape and atoms relaxed, in the same magnetic order, the pressure changes by +1.49 and −1.33 GPa, which is a bulk modulus of 70.4 GPa. Each 1% of volume changes a by 0.27%, b by 0.30% and c by 0.46%, and the angles too.", "The r²SCAN+U gap changes by −6 meV when squeezed and by −2 meV when stretched. Those make no single slope. The squeezed side alone gives a dE/d ln V of 0.32 eV and the stretched side −0.12, and neither counts as a result.", "The least direct gap is given no slope, since the cell folds the bands of a smaller one.", "The integral of the spin density's size, which is 0.88 μB per atom, changes by −0.18% when squeezed and by +0.19% when stretched, so d ln m/d ln V is 0.09.", "The remaining notes are on the crystal's structure and ground state.", "The crystal's relaxation moved far from the starting structure.", "The ground state's band edges weren't searched for again with spin–orbit coupling, so its gap with that may be too wide."]}, "run_times": {"this_property": ["r²SCAN+U relaxation in a fixed cell, 11 runs (50 atoms, 60 k-points, spin-polarised): from 3.7 min (5 steps) to 18 min (8 steps) on 16 vCPUs, summing to 1.7 h.", "r²SCAN+U single point with band energies, 3 runs (50 atoms, 60 k-points, bands at 39 k-points, spin-polarised): 2.3 to 4.6 min each on 16 vCPUs, summing to 10 min.", "Together these used 29 vCPU-hours."]}}